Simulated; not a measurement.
{"formula": "NaAcO2", "space_group": "I4_1/amd", "property": "orbital make-up of the electronic states", "method": {"name": "r²SCAN, with Löwdin's projections of the states", "program": "our DFT code", "known_error": "In our tests on 61 crystals, our DFT code and VASP agreed within 0.05 eV on a centre and 1 point on a share nine times in ten, but another choice of orbitals often changes a share by 10 to 60% of itself, and typically moves a centre by 0.1 eV, or by 0.3 for an early metal's d and 0.7 for a metal's p."}, "notes": ["Our DFT code projects the states on free atoms' orbitals, made orthogonal by Löwdin's method, and our own script averages over energy, so counts and shares are approximate.", "A shell's centre is the mean energy of the middle 80% of its filled states, over all its element's atoms, and its marks are the means around their 10% and 90% points. Its count includes its share of the bonds, so a formally empty shell has one too.", "What a shell has below the lowest energy that is counted, as in the 2s bands of N, O and F, is left out, so its count can be short.", "Energies are from the valence-band top, and states are counted down to −12 eV. A shell may have gaps between its marks, so its centre is a mean and needn't be a level. Weight in a distant band can pull a mark far out, and the centre too.", "The shares of the highest filled and the lowest empty state are means over any states that are degenerate with them. Those within 0.3 eV can differ, since a flatter band nearby can outweigh that state.", "The d shell of Ac is wide enough to take in part of the neighbours' states, so its weight in the filled states can be too high.", "The f shell of Ac is empty in the free atom, so its count is mixed in from other states, and its weight in the filled states depends much on the projection.", "r²SCAN puts the empty f levels of Ac too low, so their share of the lowest empty states can be too high.", "The values leave out spin–orbit coupling.", "The remaining notes are on the crystal's structure and ground state.", "The gap in r²SCAN is typically 20 to 30% too narrow, by our tests.", "With spin–orbit coupling a gap in r²SCAN is usually too narrow, so it needn't be nearer the real one than the gap without."], "caution": "Some of these results are doubtful; see the notes after them.", "values": {"filled_shells": {"Ac 6d": {"electrons_per_atom": 1.2, "centre_eV": -1.82, "lower_mark_eV": -2.5, "upper_mark_eV": -0.8}, "Ac 5f": {"electrons_per_atom": 0.5, "centre_eV": -1.25, "lower_mark_eV": -3.3, "upper_mark_eV": -0.4}, "O 2p": {"electrons_per_atom": 4.8, "centre_eV": -1.33, "lower_mark_eV": -2.2, "upper_mark_eV": -0.5}}, "shares_within_0.3_eV_of_the_valence_band_top_percent": {"O 2p": 85, "Ac 5f": 5, "Ac 6d": 1, "the rest": 9}, "shares_within_0.3_eV_of_the_conduction_band_bottom_percent": {"Ac 5f": 4, "O 2p": 3, "the rest": 92}, "shares_of_the_highest_filled_state_percent": {"O 2p": 87, "Ac 5f": 4, "the rest": 9}, "shares_of_the_lowest_empty_state_percent": {"Ac 5f": 4, "O 2p": 1, "the rest": 95}}, "structure": {"origin_choice": 2, "cell": {"a": 4.925, "c": 12.052}, "sites": [["Na", "4a", 0, 0.75, 0.125], ["Ac", "4b", 0, 0.25, 0.375], ["O", "8e", 0, 0.25, 0.1614]], "relaxed_in": "r²SCAN", "starting_structure": "a calculated one from the Alexandria database"}, "ground_state": {"method": "r²SCAN", "program": "our DFT code", "energy_above_hull_meV_per_atom": 0, "magnetic_order": "none"}, "notes_on_the_results": {"notes": ["The rest of the states lies in shells that aren't named, such as most elements' outer s, or in no orbital, as between the atoms. At the conduction-band bottom it is so large that the named shells are a poor description. Most metals' empty p shells aren't projected on, so their neighbours' counts and shares take in part of that weight.", "The remaining notes are on the crystal's structure and ground state.", "Learned potentials relaxed some other structures of this formula and put them higher, and DFT didn't calculate them, so one may still be lower."]}, "run_times": {"this_property": ["Our DFT code, r²SCAN single point with density of states (8 atoms, 6×6×6 k-mesh, 12×12×12 k-mesh for the density of states): 18 s on 16 vCPUs (Intel Xeon)."]}}